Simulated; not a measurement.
{"formula": "V5Ru2Ir", "space_group": "I4/mmm", "property": "relaxed structure and formation energy", "method": {"name": "r²SCAN", "program": "dft", "known_error": "On magnetic metals in our tests, it missed measured formation enthalpies by 0.08 eV per atom and volumes by 2% on average. Its competing phases and elements may have used any of our builds. Put on one zero, their energies agreed within 0.13 meV per atom in nine of ten, but about one magnetic run in fifty ended in another state."}, "notes": ["A learned potential took the relaxation's first steps, and DFT finished it. No distortion of lower symmetry was looked for, except any that an order of spins or orbitals brings, so the crystal may be unstable against one.", "The values with spin–orbit coupling rest on a further run, with no atom moved and the spins started along c. All the others leave it out.", "The hull is built from a list of measured and predicted phases of these elements, in the same method. Most of those were relaxed by a learned potential and then loosely by DFT, which in a few left the potential's cell as it was.", "In our tests the cohesive energies of 22 transition metals missed by 0.4 eV per atom on average, and a compound carries its elements' errors in proportion.", "The states at the Fermi level are averaged over about 0.1 eV.", "A label such as V1 counts that element's sites, in the structure's order.", "The formation energy is relative to bcc V, hcp Ru and fcc Ir.", "Our list of phases has no other structure of this formula, so none was compared.", "r²SCAN can give a metal moments that are too large, or that the real one lacks, and can choose the wrong order."], "values": {"formation_energy_eV_per_atom": -0.398, "energy_above_hull_meV_per_atom": 47, "cohesive_energy_eV_per_atom": 5.78, "band_gap_eV": 0.0, "states_at_fermi_level_per_eV_per_atom": 0.89, "unenhanced_sommerfeld_coefficient_mJ_per_K2_per_mol_of_atoms": 2.1, "density_g_per_cm3": 10.06, "volume_Å3_per_atom": 13.39, "magnetic_order": "ferrimagnetic", "kind_of_order_is_decided_in_this_method": true, "net_moment_μB_per_formula_unit": 1.46, "formation_energy_with_spin_orbit_eV_per_atom": -0.402, "band_gap_with_spin_orbit_eV": 0.0, "states_at_fermi_level_with_spin_orbit_per_eV_per_atom": 0.91, "dimensions_of_bonding": 3, "is_polar": false, "nearest_neighbours_Å": {"V–Ir": 2.59, "V–Ru": 2.59, "V–V": 2.59}, "neighbours": {"V1": "8 V at 2.59 Å, 4 Ir at 2.99 Å and 2 Ru at 3.01 Å", "V2": "8 V (2 at 2.59 and 6 at 2.98 to 3.01 Å), 2 Ir at 2.59 Å and 4 Ru (2 at 2.59 and 2 at 2.60 Å)", "Ru": "9 V (4 at 2.59, 4 at 2.60 and 1 at 3.01 Å), 1 Ir at 2.98 Å and 4 Ru at 2.99 Å", "Ir": "12 V (8 at 2.59 and 4 at 2.99 Å) and 2 Ru at 2.98 Å"}, "lowest_mixture_of_other_formulas": [{"formula": "V3Ir", "space_group": "Pm-3n", "share_of_atoms": 0.5, "formation_energy_eV_per_atom": -0.563, "structure_is_from": "the Materials Project"}, {"formula": "V5Ru3", "space_group": "Cmmm", "share_of_atoms": 0.25, "formation_energy_eV_per_atom": -0.367, "structure_is_from": "Alexandria"}, {"formula": "V3Ru5", "space_group": "Pbam", "share_of_atoms": 0.25, "formation_energy_eV_per_atom": -0.29, "structure_is_by_analogy": true}], "energy_above_that_mixture_meV_per_atom": 47}, "structure": {"cell": {"a": 4.229, "c": 11.982}, "sites": [["V", "2a", 0, 0, 0], ["V", "8g", 0, 0.5, 0.1243], ["Ru", "4e", 0, 0, 0.2511], ["Ir", "2b", 0, 0, 0.5]], "relaxed_in": "r²SCAN", "before_relaxation": {"source": "a calculated one from the Alexandria database", "space_group": "I4/mmm", "cell": {"a": 4.252, "c": 12.034}, "sites": [["V", "2a", 0, 0, 0], ["V", "8g", 0, 0.5, 0.1233], ["Ru", "4e", 0, 0, 0.2514], ["Ir", "2b", 0, 0, 0.5]]}}, "run_times": {"relaxation_and_ground_state": ["The learned potential PET-OMat, first guess at the structure, which DFT may not use (8 atoms): 7 s on 4 vCPUs (AMD EPYC).", "r²SCAN single point, 4 runs (spin-polarised): from 15 s (8 atoms, 100 k-points) to 4.1 min (16 atoms, 144 k-points, light settings) on 4 vCPUs (AMD EPYC), summing to 7.1 min.", "r²SCAN single point, 4 runs (16 atoms, 144 k-points, spin-polarised, light settings): 23 to 58 s each on 16 vCPUs (AMD EPYC), summing to 2.9 min.", "r²SCAN relaxation (8 atoms, 400 k-points, spin-polarised, 6 steps): 7 s on 16 vCPUs (AMD EPYC).", "r²SCAN single point, 9 runs (8 atoms): from 6 s (288 k-points, light settings) to 22 s (864 k-points, spin-polarised) on 4 vCPUs (AMD EPYC), summing to 2.1 min.", "r²SCAN single point with band energies (8 atoms, 864 k-points, bands at 184 k-points, spin-polarised): 15 s on 16 vCPUs (AMD EPYC).", "r²SCAN single point with density of states (8 atoms, 243 k-points, 1,944-point k-mesh for the density of states, spin-polarised): 15 s on 16 vCPUs (AMD EPYC).", "r²SCAN+SOC single point with density of states (8 atoms, 243 k-points, 1,944-point k-mesh for the density of states): 15 s on 16 vCPUs (AMD EPYC).", "Together these used 97 vCPU-minutes."]}}